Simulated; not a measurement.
{"formula": "Ir2SnSi2", "space_group": "I4/mmm", "property": "optical response and colour of a metal", "method": {"name": "r²SCAN", "program": "dft", "known_error": "In our tests on 21 metals, its reflectance near 633 nm missed the measured one by 4 percentage points in the median, but by 19 to 28 in copper, TiN and AuAl₂, and in an earlier test by 38 in VN."}, "notes": ["The spectrum is that of independent particles, without local fields or spin–orbit coupling. The free electrons' damping isn't calculated, but taken as 0.1 eV. The transitions between bands are smeared by 0.1 eV, and their lifetimes, which would smooth peaks and dips, are left out.", "A reflectance is a flat surface's at normal incidence, and the colour is that of its mirror reflection in daylight. They and ε are means over polarisations. The film is free-standing and has that mean ε, and the sunlight is AM1.5G. The sphere is far smaller than the wavelength, and a value for a range is a mean over photon energy.", "The lowest plasmon is taken as the first energy at which ε₁ rises through zero with an ε₂ under 2, or under 5 if that zero is sharp. The strongest peak of energy loss can lie far higher. Over 8 eV ε₁ often grazes zero, so the plasmon can be many eV wide, and another zero could have counted. Its energy hasn't been tested against measurement.", "The remaining notes are on the crystal's structure and ground state.", "r²SCAN puts grey tin, the reference for Sn, about 0.1 eV per atom too far below white tin, the metal (against the real difference in Mehl et al., arXiv:2010.07168). So a metal's formation energy can be about 0.1 eV too high for each Sn atom, as our fit to measured intermetallics also finds, with a wide scatter. That changes its energy above the hull only where elemental Sn is a competing phase."], "structure": {"cell": {"a": 3.717, "c": 11.832}, "sites": [["Ir", "4e", 0, 0, 0.3745], ["Sn", "2a", 0, 0, 0], ["Si", "4d", 0, 0.5, 0.25]], "relaxed_in": "r²SCAN", "starting_structure": "a calculated one from the Alexandria database"}, "values": {"unscreened_plasma_energy_of_free_electrons_eV": 5.8, "least_unscreened_plasma_energy_over_polarisations_eV": 3.9, "polarisation_of_plasmon_and_onset": "across c", "lowest_plasmon_eV": 20.11, "interband_onset_eV": null, "reflectance_percent": {"450 nm": 45, "550 nm": 51, "633 nm": 53, "650 nm": 53}, "permittivity_at_633_nm": {"ε1": -3.9, "ε2": 16}, "interband_ε2": {"0.5 eV": 65, "0.75 eV": 57, "1 eV": 49, "1.25 eV": 26, "1.5 eV": 15, "2 eV": 15, "3 eV": 11, "5 eV": 11}, "plasmonic_quality_−ε1/ε2_at_633_nm": 0.25, "colour_CIELAB": {"L*": 77, "a*": 2, "b*": 6, "C*": 7}, "sunlight_absorbed_by_an_opaque_piece_percent": 37, "daylight_through_a_10_nm_film_percent": 34, "width_of_hyperbolic_range_eV": 0.0, "absorption_of_a_small_sphere_in_water_um2_per_um3": {"400 to 700 nm": 17, "700 to 1350 nm": 5.3}, "mean_interband_ε2_from_800_to_2500_nm": 41}, "ground_state": {"method": "r²SCAN", "program": "dft", "energy_above_hull_meV_per_atom": 124, "magnetic_order": "none"}, "notes_on_the_results": {"notes": ["The free electrons' plasma energy is 5.80 eV (6.5 across c and 3.9 along c). The plasmon is given for light polarised across c, where the crystal conducts best. That polarisation's ε₁ first rises through zero at 3.05 eV, but with an ε₂ of 11 that is too damped to count as a plasmon. The lowest zero that is sharp, or has little loss, is the plasmon at 20.11 eV.", "For light polarised across c, the ε₂ of the transitions between bands is already over 1 at 0.3 eV, the lowest energy that is looked at, so no onset is given. A clear window, in which it stays under 1 just above the plasmon, is looked for only where the plasmon lies under 5 eV.", "At 633 nm, by axis, ε is −7.5 + 19i across c and 3.2 + 9.6i along c. Depending on the polarisation, it reflects 62% across c and 37% along c, a contrast of 25 points.", "The absorption of a small sphere of it in water has no strong, clear peak between 0.5 and 5 eV, but rises to 52 μm² per μm³ by 5 eV. The sphere's plasmon needs ε₁ near −3.5 and a small ε₂.", "From 6.11 eV to 8 eV, the highest that is looked at, ε₁ is negative for one polarisation and positive for another, and that is the widest of several such stretches. But to count as hyperbolic it has to be larger in size than ε₂ in both, and no such range is 0.05 eV wide. Within that stretch it comes nearest at 7.99 eV, where ε is 0.69 + 6.7i across c and −3.3 + 9.7i along c."]}, "run_times": {"this_property": ["r²SCAN single point with independent-particle optics (5 atoms, 800 k-points, 400-point k-mesh for the optics, 67 bands, k·p interpolation between the k-points): 52 s on 4 vCPUs (Intel Xeon)."]}}